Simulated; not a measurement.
{"formula": "Sc5Ga5Al2", "space_group": "C2/m", "property": "plasma frequency and Fermi velocity", "method": {"name": "r²SCAN", "program": "The DFT code and BoltzTraP2 26.3.1", "known_error": "In our tests on 28 metals, its plasma frequencies missed the measured ones by 13% in the median and were mostly too high, most of all in the magnets Fe and FeSn, at 1.7 and 2.6 times the measured."}, "notes": ["BoltzTraP2 interpolated the bands from 1876 irreducible k-points. The sums over the Fermi surface are at 300 K, without spin–orbit coupling. The plasma frequency is Drude's, unscreened. All electrons are taken to have one mean free path λ, which isn't calculated. Correlations that make electrons heavier are left out."], "structure": {"cell": {"a": 14.359, "b": 4.302, "c": 9.149, "beta": 127.96}, "sites": [["Sc", "2a", 0, 0, 0], ["Sc", "4i", 0.1029, 0, 0.4194], ["Sc", "4i", 0.1767, 0, 0.8285], ["Ga", "2d", 0, 0.5, 0.5], ["Ga", "4i", 0.2638, 0, 0.319], ["Ga", "4i", 0.4387, 0, 0.1434], ["Al", "4i", 0.3484, 0, 0.7443]], "relaxed_in": "r²SCAN", "starting_structure": "a calculated one from the Alexandria database"}, "values": {"plasma_frequency_eV": 2.88, "rms_fermi_velocity_1e5_m_per_s": 3.6, "resistivity_times_mean_free_path_1e-16_ohm_m2": 22.9, "lowest_plasma_frequency_eV": 2.55, "highest_plasma_frequency_eV": 3.33, "resistivity_times_mean_free_path_along_best_axis_1e-16_ohm_m2": 16.9, "resistivity_times_mean_free_path_along_worst_axis_1e-16_ohm_m2": 30.7}, "ground_state": {"method": "r²SCAN", "program": "dft", "energy_above_hull_meV_per_atom": 73, "magnetic_order": "none"}, "notes_on_the_results": {"notes": ["The plasma frequency is 3.33 eV at 2° from c, 2.71 at 2° from the normal to the bc plane and 2.55 along b, with a root mean square of 2.88. On their own k-mesh, these sums have 0.45 states per eV and atom at the Fermi level.", "The resistivity times λ is 16.9 × 10⁻¹⁶ Ω m² at 2° from c, 25.4 at 2° from the normal to the bc plane and 30.7 along b, with a harmonic mean of 22.9."]}, "run_times": {"this_property": ["r²SCAN single point with band energies, 7 runs (12 atoms, 225 k-points): from 11 s (bands at 275 k-points) to 40 s (bands at 1,876 k-points) on 16 vCPUs, summing to 2.5 min.", "BoltzTraP2, band interpolation and Boltzmann transport, 4 runs (12 atoms, 7 bands): from 4 s (104 irreducible k-points) to 24 s (1,876 irreducible k-points) on 4 vCPUs (AMD EPYC), summing to 38 s.", "Together these used 42 vCPU-minutes."]}}